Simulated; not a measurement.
{"formula": "PtGe4", "space_group": "P4/nbm", "property": "relaxed structure and formation energy", "method": {"name": "r²SCAN", "program": "dft", "known_error": "On alloys and other crystals with few anions or none in our tests, it missed measured formation enthalpies by 0.05 eV per atom and volumes by 1.5% on average. Its competing phases and elements may have used any of our builds. Put on one zero, their energies agreed within 0.13 meV per atom in nine of ten, but about one magnetic run in fifty ended in another state."}, "notes": ["A learned potential took the relaxation's first steps, and DFT finished it. No distortion of lower symmetry was looked for, except any that an order of spins or orbitals brings, so the crystal may be unstable against one.", "The values with spin–orbit coupling rest on a further run, with no atom moved. All the others leave it out.", "The hull is built from a list of measured and predicted phases of these elements, in the same method. Most of those were relaxed by a learned potential and then loosely by DFT, which in a few left the potential's cell as it was.", "In our tests the cohesive energies of 22 transition metals missed by 0.4 eV per atom on average, and a compound carries its elements' errors in proportion.", "The states at the Fermi level are averaged over about 0.1 eV.", "The formation energy is relative to fcc Pt and diamond Ge."], "structure": {"origin_choice": 2, "cell": {"a": 6.012, "c": 4.952}, "sites": [["Pt", "2a", 0.25, 0.25, 0], ["Ge", "8m", 0.0878, 0.9122, 0.2632]], "relaxed_in": "r²SCAN", "before_relaxation": {"source": "a guess, made by putting other elements into another crystal's structure, and relaxing or resizing it with learned potentials", "space_group": "P4/nbm", "origin_choice": 2, "cell": {"a": 5.941, "c": 5.061}, "sites": [["Pt", "2a", 0.25, 0.25, 0], ["Ge", "8m", 0.0824, 0.9176, 0.2699]]}}, "values": {"formation_energy_eV_per_atom": 0.019, "energy_above_hull_meV_per_atom": 223, "cohesive_energy_eV_per_atom": 4.22, "band_gap_eV": 0.0, "states_at_fermi_level_per_eV_per_atom": 0.37, "unenhanced_sommerfeld_coefficient_mJ_per_K2_per_mol_of_atoms": 0.87, "density_g_per_cm3": 9.01, "volume_Å3_per_atom": 17.9, "magnetic_order": "none", "formation_energy_with_spin_orbit_eV_per_atom": 0.022, "band_gap_with_spin_orbit_eV": 0.0, "states_at_fermi_level_with_spin_orbit_per_eV_per_atom": 0.36, "dimensions_of_bonding": 3, "is_polar": false, "nearest_neighbours_Å": {"Pt–Ge": 2.6}, "neighbours": {"Pt": "8 Ge at 2.60 Å [square antiprism]", "Ge": "2 Pt at 2.60 Å and 5 Ge at 2.76 to 3.05 Å"}, "lowest_mixture_of_other_formulas": [{"formula": "Pt2Ge3", "space_group": "Pnma", "share_of_atoms": 0.5, "formation_energy_eV_per_atom": -0.408, "structure_is_from": "the Materials Project"}, {"formula": "Ge", "share_of_atoms": 0.5}], "energy_above_that_mixture_meV_per_atom": 223}, "notes_on_the_results": {"notes": ["Another structure of this formula, one built by analogy with a form of PtSn₄, in space group Ccce, lies 60 meV per atom below the crystal. That structure has a formation energy of −0.041 eV per atom and 17.8 Å³ per atom, and is listed with 10 atoms in its primitive cell. On its own mesh of k-points, that structure's gap is zero in r²SCAN.", "The relaxed crystal is itself among the listed phases, one built by analogy with a form of PtPb₄.", "No moments survive from a start with parallel spins."]}, "run_times": {"relaxation_and_ground_state": ["The learned potential PET-MAD, first guess at the structure, which DFT may not use (10 atoms): 14 s on 4 vCPUs (AMD EPYC).", "r²SCAN single point, 4 runs (10 atoms): from 8 s (180 k-points, light settings) to 17 s (490 k-points) on 4 vCPUs (AMD EPYC), summing to 50 s.", "r²SCAN relaxation, 2 runs (10 atoms): 10 s (250 k-points, 6 steps) and 17 s (490 k-points, 9 steps) on 16 vCPUs (AMD EPYC).", "r²SCAN single point with band energies (10 atoms, 250 k-points, bands at 138 k-points): 9 s on 16 vCPUs (AMD EPYC).", "r²SCAN single point with density of states (10 atoms, 108 k-points, 864-point k-mesh for the density of states): 18 s on 4 vCPUs (AMD EPYC).", "r²SCAN+SOC single point with density of states (10 atoms, 108 k-points, 864-point k-mesh for the density of states): 14 s on 16 vCPUs (AMD EPYC).", "Together these used 19 vCPU-minutes."]}}